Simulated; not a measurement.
{"series": "Guests in place of Si at the Σ5 (310)[001] symmetric tilt boundary of Si (diamond)", "what_changes": "the guest or its charge", "about": "These values are gathered from the members' own records, and the series may have further members that aren't given here. A pair of members is compared in the methods that have both. The methods disagree on it if two put it in opposite orders, each by more than any stated margin, and it's otherwise too close to tell if one is within that margin. Signs are counted likewise. A percentage is null where the mean size is within the margin. Agreement between methods doesn't show that they're right.", "quantities": [{"quantity": "segregation energy, in eV: the guest's lowest form at the boundary less its lowest in the bulk, so negative where it's bound", "methods_and_checks": ["r²SCAN relaxations, from a learned potential's search, with the other methods as single points on those structures, scaled to their own lattices. They're at 0 K, with one guest in a small periodic cell. DD-PBE0 is the dielectric-dependent hybrid, with 8.5% of exact exchange, from r²SCAN's ε∞ of the crystal. A guest is kept to its named sort of site, in the bulk too, though it may prefer another. In our tests on 11 cases in semiconductors, twice the area moved the lowest segregation energy by 0.02 eV on average (5% of the mean size, and at most 0.15 eV). Harder searches on other potentials found a form over 0.05 eV lower, in the bulk or at the boundary, in none of 20 random cases. Too few measurements could be compared to pass or fail our segregation energies in semiconductors. The mean error of r²SCAN was 0.62 eV for 3 enthalpies in polycrystalline Si (52% of their size, with all of ours too weakly bound). The median of three of our higher-energy boundaries stood for a polycrystal."], "members": [{"member": "B in place of Si, at charge -1", "r²SCAN": -0.19, "HSE06": -0.2, "DD-PBE0": -0.19, "PBEsol": -0.17}, {"member": "B in place of Si, at charge 0", "note": "In r²SCAN, in the perfect crystal, an electron or hole lies mostly in the host's states and not at the guest, so the energy depends on the cell's size and k-points. In r²SCAN, HSE06, DD-PBE0 and PBEsol, in a grain's middle and at the boundary, an electron or hole lies mostly in the host's states and not at the guest, so the energy depends on the cell's size and k-points. In DD-PBE0, in a grain's middle and at the boundary, the program questioned a state or an energy (uneven_filling).", "r²SCAN": -0.12, "HSE06": -0.12, "DD-PBE0": -0.11, "PBEsol": -0.11}, {"member": "Cu in place of Si, at charge 0", "r²SCAN": -0.65, "HSE06": -0.81, "DD-PBE0": -0.72, "PBEsol": -0.6}, {"member": "As in place of Si, at charge 0", "note": "In r²SCAN, in the perfect crystal, an electron or hole lies mostly in the host's states and not at the guest, so the energy depends on the cell's size and k-points. In r²SCAN, HSE06 and PBEsol, in a grain's middle, an electron or hole lies mostly in the host's states and not at the guest, so the energy depends on the cell's size and k-points. In r²SCAN, HSE06, DD-PBE0 and PBEsol, at the boundary, an electron or hole lies mostly in the host's states and not at the guest, so the energy depends on the cell's size and k-points. In DD-PBE0, in a grain's middle and at the boundary, the program questioned a state or an energy (uneven_filling).", "r²SCAN": -0.14, "HSE06": -0.14, "DD-PBE0": -0.13, "PBEsol": -0.12}, {"member": "As in place of Si, at charge +1", "r²SCAN": -0.14, "HSE06": -0.13, "DD-PBE0": -0.13, "PBEsol": -0.13}, {"member": "Au in place of Si, at charge 0", "r²SCAN": -0.65, "HSE06": -0.78, "DD-PBE0": -0.72, "PBEsol": -0.63}], "agreement": {"margin": 0.05, "all methods": {"on_each_member's_sign": {"agree": 6, "disagree": 0}, "on_each_pair's_order": {"agree": 9, "disagree": 0, "too_close_to_tell": 6}}, "HSE06 against r²SCAN": {"on_each_member's_sign": {"agree": 6, "disagree": 0}, "on_each_pair's_order": {"agree": 9, "disagree": 0, "too_close_to_tell": 6}, "mean_difference": -0.0483, "mean_absolute_difference_as_percent_of_the_mean_size": 16.4, "mean_absolute_difference_in_changes_between_members_as_percent_of_their_mean_size": 29.6}, "DD-PBE0 against r²SCAN": {"on_each_member's_sign": {"agree": 6, "disagree": 0}, "on_each_pair's_order": {"agree": 9, "disagree": 0, "too_close_to_tell": 6}, "mean_difference": -0.0183, "mean_absolute_difference_as_percent_of_the_mean_size": 9.0, "mean_absolute_difference_in_changes_between_members_as_percent_of_their_mean_size": 15.4}, "PBEsol against r²SCAN": {"on_each_member's_sign": {"agree": 6, "disagree": 0}, "on_each_pair's_order": {"agree": 9, "disagree": 0, "too_close_to_tell": 6}, "mean_difference": 0.0217, "mean_absolute_difference_as_percent_of_the_mean_size": 6.9, "mean_absolute_difference_in_changes_between_members_as_percent_of_their_mean_size": 5.4}}}]}